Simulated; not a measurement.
{"formula": "Sr2B2S5", "space_group": "P1", "property": "large polarons", "method": {"name": "r²SCAN+rVV10, by Fröhlich's model and Feynman's solution of it, from the band masses, the Born charges and the vibrations at Γ, with the response to a field in r²SCAN", "program": "dft", "known_error": "In our tests on six simple semiconductors and halides, the electrons' coupling lay within 20% of the value that follows from measurements in five (listed by Devreese, arXiv:cond-mat/0004497) and was half of it in CuCl (whose measured phonon we took from memory), and holes, edges of d or f bands and compounds of Pb, Bi or Po weren't tested."}, "notes": ["Masses are in electron masses, at the polar phonons' energy from each band edge, and α is the Fröhlich coupling. The model leaves out short-range forces, which can trap a carrier whatever its α.", "Here k is in the reciprocal vectors of the cell that is given.", "The remaining notes are on the crystal's structure and ground state.", "The gap in r²SCAN+rVV10 is typically 20 to 30% too narrow, by our tests."], "caution": "Some of these results are doubtful; see the notes after them.", "structure": {"cell": {"a": 5.571, "b": 6.089, "c": 7.949, "alpha": 100.59, "beta": 106.74, "gamma": 113.4}, "sites": [["Sr", "1a", 0, 0, 0], ["Sr", "1a", 0.3558, 0.8007, 0.4307], ["B", "1a", 0.2128, 0.2669, 0.5973], ["B", "1a", 0.2888, 0.6614, 0.9748], ["S", "1a", -0.0006, 0.9701, 0.6177], ["S", "1a", -0.029, 0.4783, 0.0048], ["S", "1a", 0.3414, 0.2895, 0.4144], ["S", "1a", 0.3698, 0.5913, 0.7661], ["S", "1a", 0.5559, 0.971, 0.1396]], "relaxed_in": "r²SCAN+rVV10", "starting_structure": "a calculated one from the Alexandria database"}, "values": {"electron_frohlich_coupling": null, "electron_polaron_binding_meV": null, "electron_polaron_mass_m_e": null, "hole_frohlich_coupling": 2.93, "hole_polaron_binding_meV": 87, "hole_polaron_mass_m_e": 2.1, "mean_longitudinal_polar_phonon_meV": 29}, "ground_state": {"method": "r²SCAN+rVV10", "program": "dft", "energy_above_hull_meV_per_atom": 80, "magnetic_order": "none"}, "notes_on_the_results": {"notes": ["ε∞ is 3.94 and ε₀ is 7.27, and 1/ε∞ − 1/ε₀, as a mean over directions, is 0.117. The longitudinal polar modes that screen most lie between 16 and 99 meV. One mean stands for them only roughly.", "Electrons, at the zone-boundary point k = (0, 0, 0.5): the conductivity mass is 1.9, and α uses ⟨√m⟩² = 2.3. Summed over the polar modes, α is 3.98, and with a mean phonon of 29 meV the length √(ħ/2mω) is 7.6 Å. The polaron is bound by 122 meV, and its mass is 7.6. With the band's anisotropy, the coupling is taken to add to the polaron's mass as α = 5.10 would in a round band. By direction and band, the masses run from about 0.91 to 8.9 or more, so one mass stands for them only roughly. None of these numbers for the electrons counts as a value, since in r²SCAN+rVV10 another valley at a point near k = (0.15, 0.09, −0.09), or a flat stretch of the band, lies within 0.05 eV of their edge, and the model leaves that out.", "Holes, at a point near k = (0.19, −0.04, 0.04): the conductivity mass is 0.95, and α uses ⟨√m⟩² = 1.1. Summed over the polar modes, α is 2.93, and with a mean phonon of 28 meV the length √(ħ/2mω) is 10.8 Å. The polaron is bound by 86.5 meV, and its mass is 2.1. With the band's anisotropy, the coupling is taken to add to the polaron's mass as α = 3.53 would in a round band. By direction and band, the masses run from about 0.46 to 3.1 or more, so one mass stands for them only roughly."]}, "run_times": {"this_property": ["r²SCAN+rVV10 finite-difference Γ-point phonons with their ground state (9 atoms, 75 k-points): 74 s on 16 vCPUs (AMD EPYC).", "r²SCAN DFPT permittivity and Born charges with their ground state (9 atoms, 75 k-points, further k-points of its own for the field's response): 9 s on 16 vCPUs (AMD EPYC).", "r²SCAN+rVV10 single point with band energies, 2 runs (9 atoms, 48 k-points): 6 s (bands at 189 k-points) and 10 s (bands at 393 k-points) on 16 vCPUs (AMD EPYC).", "r²SCAN+rVV10 single point with band energies, 5 runs (9 atoms, 48 k-points): from 14 s (bands at 7 k-points) to 23 s (bands at 37 k-points) on 4 vCPUs (Intel Xeon), summing to 94 s.", "Together these used 33 vCPU-minutes."]}}